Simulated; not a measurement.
{"formula": "CaYMg2Au4", "space_group": "P4/mmm", "property": "electric field gradients and quadrupole couplings", "method": {"name": "r²SCAN", "program": "dft", "known_error": "These runs use's own PAW data, which differ from the ground state's."}, "notes": ["The gradients are for atoms at rest. Vzz is the tensor's principal value of largest size. A coupling is the size of eQVzz/h, for the isotope's tabulated quadrupole moment Q (Stone, IAEA, INDC(NDS)-0833, 2021). A site's number counts its element's sites in the structure's order.", "Spin–orbit coupling is left out, which can move the gradients at and beside Au. In our tests it moved some heavy elements' by next to nothing, and Bi's in Bi₂Se₃ by over half."], "caution": "Some of these results are doubtful; see the notes after them.", "structure": {"cell": {"a": 4.872, "c": 6.959}, "sites": [["Ca", "1a", 0, 0, 0], ["Y", "1d", 0.5, 0.5, 0.5], ["Mg", "1b", 0, 0, 0.5], ["Mg", "1c", 0.5, 0.5, 0], ["Au", "4i", 0, 0.5, 0.2555]], "relaxed_in": "r²SCAN", "starting_structure": "a calculated one from the Open Quantum Materials Database"}, "values": {"sites": {"Ca": {"Vzz_1e21_V_per_m2": 0.21, "asymmetry": 0.0, "isotope": "43Ca", "quadrupole_coupling_size_MHz": 0.203, "highest_NQR_line_MHz": 0.043}, "Y": {"Vzz_1e21_V_per_m2": -0.79, "asymmetry": 0.0}, "Mg1": {"Vzz_1e21_V_per_m2": 0.28, "asymmetry": 0.0, "isotope": "25Mg", "quadrupole_coupling_size_MHz": 1.36, "highest_NQR_line_MHz": 0.408}, "Mg2": {"Vzz_1e21_V_per_m2": -0.4, "asymmetry": 0.0, "isotope": "25Mg", "quadrupole_coupling_size_MHz": 1.92, "highest_NQR_line_MHz": 0.575}, "Au": {"Vzz_1e21_V_per_m2": -2.01, "asymmetry": 0.84, "Vzz_axis": "at right angles to c", "isotope": "197Au", "quadrupole_coupling_size_MHz": 26.6, "highest_NQR_line_MHz": 14.8}}}, "ground_state": {"method": "r²SCAN", "program": "dft", "energy_above_hull_meV_per_atom": 34, "magnetic_order": "none"}, "notes_on_the_results": {"notes": ["At Au, a coarser mesh of k-points changes the gradient by 9%.", "By Löwdin's projections in the DFT code, Au's d orbitals hold 9.72 electrons, and dxy + dx²−y² − (dxz + dyz)/2 − dz² is +0.02, with z along the axis of Vzz. These counts move charge from anions to cations, so they compare only between sites with like neighbours, and to about 0.03 electron. A positive imbalance makes Vzz more positive, but uneven p orbitals, which aren't counted, often outweigh it.", "The gradient at Au is less sure than the known error says. Those of linear gold(I) were 11 to 38% too small, and those of square-planar gold(III) up to 1.9 mm/s off, most of all where the measured one is near zero.", "At Ca, Y, Mg1 and Mg2, a coarser mesh of k-points may change the gradient by up to a quarter, or by 0.04 × 10²¹ V/m² where it is small.", "Where the asymmetry is near 1, Vzz's sign and axis say little."]}, "run_times": {"this_property": ["r²SCAN single point with electric field gradients (8 atoms, 2,304 k-points): 41 s on 4 vCPUs (Intel Xeon).", "r²SCAN single point with electric field gradients on a coarser k-mesh as a check (8 atoms, 1,134 k-points): 58 s on 4 vCPUs (Intel Xeon).", "r²SCAN single point (8 atoms, 490 k-points): 17 s on 4 vCPUs (AMD EPYC).", "Together these used 7.7 vCPU-minutes."]}}